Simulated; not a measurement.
{"formula": "CaVO3", "space_group": "Pnma", "property": "magnetic ordering temperature, exchange couplings and magnons", "method": {"name": "r²SCAN linear response, with a classical Monte Carlo", "program": "The DFT code and UppASD 6.0.2", "known_error": "On insulators it came within a fifth of the measured ordering temperature for 10 of 16 in our first test, but within a quarter for only 3 of 11 in a second, where it gave 0.5 to 5 times the measured one."}, "notes": ["The spins are turned slightly, with all the electrons free to relax, and the energy is mapped on E = −Σ J e·e over pairs of unit vectors, so a positive J favours parallel spins.", "The response is on a k-mesh of 500 points, with 212 empty bands and a smearing of 0.1 eV.", "The response leaves out the U with which the crystal was relaxed.", "The Curie–Weiss temperature is much rougher than an ordering temperature, and can have the wrong sign where couplings compete.", "The remaining notes are on the crystal's structure and ground state.", "r²SCAN+U can choose the wrong magnetic order, or give one to a crystal that really has none.", "A U can give moments to a compound with one d electron that really has none, as it does the metal SrVO₃, and VO₂, whose ions really pair."], "caution": "Some of these results are doubtful; see the notes after them.", "structure": {"cell": {"a": 5.304, "b": 7.666, "c": 5.296}, "sites": [["Ca", "4c", 0.036, 0.25, 0.4959], ["V", "4a", 0, 0, 0], ["O", "4c", 0.4849, 0.25, 0.5682], ["O", "8d", 0.2188, 0.5347, 0.7016]], "relaxed_in": "r²SCAN+U (U = 1 eV on V)", "starting_structure": "a calculated one from the Materials Project"}, "values": {"neel_temperature_K": null}, "measured": ["Measurements find no magnetic order (quoted by Varignon et al., Nature Communications, 2019)."], "ground_state": {"method": "r²SCAN+U", "program": "dft", "energy_above_hull_meV_per_atom": 0, "magnetic_order": "antiferromagnetic"}, "notes_on_the_results": {"notes": ["Since this calculation closes the gap, none of the figures below is given as a value.", "In this calculation it is a metal, although the ground state has a gap, so what follows are a metal's couplings and may be far from the insulator's. Its spins are V 0.91 μB, with what they induce around them.", "The chief couplings in meV, each with the first atom's number of such neighbours and how their spins lie: V–V +7.68 (4 at 3.75 Å, parallel), −5.89 (2 at 3.83 Å, opposed), −1.11 (8 at 5.36 Å, opposed), +6.42 (2 at 7.50 Å, parallel), −0.11 (2 at 7.50 Å, parallel), −4.32 (2 at 7.67 Å, parallel), +3.53 (4 at 8.42 Å, opposed), −0.10 (4 at 8.42 Å, opposed). They are chosen by strength, number and nearness, and the strongest left out is V–V +1.76 (2 at 11.50 Å, opposed).", "All of one atom's couplings add up to: V +47.0 meV. In such a sum each counts as positive where it favours this order. The model fades them out between 7 and 14 Å, and each sum is of the faded ones, though the chief couplings are given whole. In the model, parallel spins lie 6.4 meV per spin above this order, with the structure held.", "Cooled in UppASD, the model ends in a spiral or canted state, 5.7 meV per spin below this order. That gain is 19.4% of the cooled state's energy. In that state the V–V pairs at 7.67 Å that are parallel in this order have a mean cosine of −0.81, and the V–V pairs at 8.42 Å that are opposed in this order have a mean cosine of −0.31.", "In a classical Monte Carlo (UppASD) the cooled state orders at 168 K, against 225 K in mean field. That state isn't the collinear order that was calculated. Couplings from small turns may not hold so far from the calculated order, so they suggest only that turning some spins would lower it. Moments this small change their size as they turn, which the model leaves out, so the temperatures may be wrong by a factor of two or more. The Curie–Weiss temperature is +132 K."]}, "run_times": {"this_property": ["r²SCAN single point (20 atoms, 72 k-points, spin-polarised, light settings): 8 s on 16 vCPUs (AMD EPYC).", "r²SCAN single point with exchange couplings (20 atoms, 500 k-points, spin-polarised): 2.1 h on 16 vCPUs (AMD EPYC).", "UppASD, classical Heisenberg Monte Carlo temperature scan with the model's ground state (4 spins and 404 couplings per cell, supercells of some thousands of spins): 35 s on 16 vCPUs (Intel Xeon).", "Together these used 34 vCPU-hours."]}}